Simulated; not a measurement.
{"formula": "Ag2MgP2S6", "space_group": "C2/c", "property": "refractive index and optical absorption", "method": {"name": "r²SCAN+rVV10 by independent particles, moved to HSE06's gap, without excitons, local fields, phonons or spin–orbit coupling", "program": "dft", "known_error": "In our tests on 54 crystals with direct gaps over 1.2 eV, it missed the refractive index measured below the gap by 3% on average, while Abbe numbers were about a quarter too high, and absorption near the edge was often only half the measured."}, "notes": ["Local fields would lower the index and the absorption most for light polarised perpendicular to its layers. In our tests on four layered semiconductors, that index less the one within the layers was 0.2 to 0.6 too high, so a large birefringence may be half the real one, and a small one many times too small or of the wrong sign.", "The onsets share the error of HSE06's gap. In our tests on 80 compounds of Cu or Ag, HSE06 missed the measured gap by 0.35 eV on average, and was usually too narrow.", "The remaining notes are on the crystal's structure and ground state.", "r²SCAN+rVV10 puts Cu's and Ag's filled d levels too high, so such a compound's gap is typically 0.6 to 1.1 eV too narrow, and can close."], "structure": {"cell": {"a": 6.327, "b": 10.947, "c": 13.342, "beta": 98.81}, "sites": [["Ag", "8f", 0.0412, 0.0821, 0.3651], ["Mg", "4e", 0, 0.4176, 0.25], ["P", "8f", 0.0302, 0.2507, 0.835], ["S", "8f", 0.0648, 0.4168, 0.6198], ["S", "8f", 0.1483, 0.1125, 0.618], ["S", "8f", 0.1508, 0.2768, 0.1226]], "relaxed_in": "r²SCAN+rVV10", "starting_structure": "a calculated one from the Alexandria database"}, "values": {"refractive_index_at_long_wavelengths": 2.44, "electronic_permittivity": 5.95, "refractive_index_at_589_nm": 2.56, "refractive_index_at_589_nm_by_polarisation": {"perpendicular to the ab plane": 2.32, "along b": 2.67, "along a": 2.68}, "birefringence_at_long_wavelengths": 0.308, "birefringence_at_589_nm": 0.357, "abbe_number": 16, "onset_of_direct_absorption_at_1_per_μm_eV": 3.91, "onset_above_band_gap_eV": 0.35, "onset_of_direct_absorption_at_10_per_μm_eV": 4.12, "direct_absorption_at_589_nm_per_μm": 0, "efficiency_of_an_ideal_solar_cell_0.5_μm_thick_by_direct_absorption_percent": 0.2}, "ground_state": {"method": "r²SCAN+rVV10", "program": "dft", "energy_above_hull_meV_per_atom": 0, "magnetic_order": "none"}, "notes_on_the_results": {"notes": ["Every transition is moved up by 0.67 eV, which makes the least direct gap 3.71 eV, as in HSE06. The band gap in HSE06 is 3.56 eV, and without phonons nothing is absorbed between the two.", "The transition across r²SCAN+rVV10's least direct gap, at Γ, is forbidden or nearly so: its Kane energy 2|p|²/m is under 0.01 eV. The first transition at that point whose mean Kane energy is 1 eV or more lies 0.43 eV higher.", "Some polarisation reaches 1 per μm at 3.79 eV, and at 4.05 eV all of them do, a spread of 0.25 eV. The first polarisation lies along b and the last at 7° from c, 90° apart.", "Up to 11 eV, the mean ε₂, smoothed, has peaks of 11 at 5.4 eV, 7.9 at 7.3 eV and 6.3 at 9.9 eV."]}, "run_times": {"this_property": ["HSE06 single point with band energies (22 atoms, 30 k-points, bands at 8 k-points): 55 s on 32 vCPUs (AMD EPYC).", "r²SCAN+rVV10 single point with independent-particle optics, 2 runs (22 atoms, 45 k-points): 19 s (1 k-point for the optics, 41 empty bands) and 3.0 min (87 empty bands) on 16 vCPUs (AMD EPYC).", "Together these used 82 vCPU-minutes."]}}